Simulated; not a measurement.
{"formula": "LaPt3AuB", "space_group": "P6/mmm", "property": "optical response and colour of a metal", "method": {"name": "r²SCAN", "program": "dft", "known_error": "In our tests on 21 metals, its reflectance near 633 nm missed the measured one by 4 percentage points in the median, but by 19 to 28 in copper, TiN and AuAl₂, and in an earlier test by 38 in VN."}, "notes": ["The spectrum is that of independent particles, without local fields or spin–orbit coupling. The free electrons' damping isn't calculated, but taken as 0.1 eV. The transitions between bands are smeared by 0.1 eV, and their lifetimes, which would smooth peaks and dips, are left out.", "A reflectance is a flat surface's at normal incidence, and the colour is that of its mirror reflection in daylight. They and ε are means over polarisations. The film is free-standing and has that mean ε, and the sunlight is AM1.5G. The sphere is far smaller than the wavelength, and a value for a range is a mean over photon energy.", "r²SCAN misplaces the f levels of La, so the transitions from or to them are unreliable.", "The lowest plasmon is taken as the first energy at which ε₁ rises through zero with an ε₂ under 2, or under 5 if that zero is sharp. The strongest peak of energy loss can lie far higher. Over 8 eV ε₁ often grazes zero, so the plasmon can be many eV wide, and another zero could have counted. Its energy hasn't been tested against measurement."], "structure": {"cell": {"a": 5.567, "c": 7.672}, "sites": [["La", "1a", 0, 0, 0], ["La", "1b", 0, 0, 0.5], ["Pt", "6i", 0.5, 0, 0.3049], ["Au", "2c", "1/3", "2/3", 0], ["B", "2d", "1/3", "2/3", 0.5]], "relaxed_in": "r²SCAN", "starting_structure": "a calculated one, made by putting other elements into a structure from the Materials Project or the Crystallography Open Database and relaxing it with the learned potential PET-OMat"}, "values": {"unscreened_plasma_energy_of_free_electrons_eV": 4.47, "least_unscreened_plasma_energy_over_polarisations_eV": 3.94, "polarisation_of_plasmon_and_onset": "along c", "lowest_plasmon_eV": 12.49, "interband_onset_eV": null, "reflectance_percent": {"450 nm": 50, "550 nm": 52, "633 nm": 54, "650 nm": 54}, "permittivity_at_633_nm": {"ε1": -2.7, "ε2": 18}, "interband_ε2": {"0.5 eV": 39, "0.75 eV": 30, "1 eV": 44, "1.25 eV": 33, "1.5 eV": 22, "2 eV": 18, "3 eV": 11, "5 eV": 7.5}, "plasmonic_quality_−ε1/ε2_at_633_nm": 0.15, "colour_CIELAB": {"L*": 77, "a*": 1, "b*": 2, "C*": 3}, "sunlight_absorbed_by_an_opaque_piece_percent": 41, "daylight_through_a_10_nm_film_percent": 29, "width_of_hyperbolic_range_eV": 0.0, "absorption_of_a_small_sphere_in_water_um2_per_um3": {"400 to 700 nm": 17, "700 to 1350 nm": 5.4}, "mean_interband_ε2_from_800_to_2500_nm": 33}, "ground_state": {"method": "r²SCAN", "program": "dft", "energy_above_hull_meV_per_atom": 0, "magnetic_order": "none"}, "notes_on_the_results": {"notes": ["The free electrons' plasma energy is 4.47 eV (3.9 across c and 5.4 along c). The plasmon is given for light polarised along c, where the crystal conducts best. That polarisation's ε₁ first rises through zero at 3.65 eV, but with an ε₂ of 5.9 that is too damped to count as a plasmon. The lowest zero that is sharp, or has little loss, is the plasmon at 12.49 eV.", "Up to 8 eV, the mean ε₂ of the transitions between bands has a local peak of 45 at 1.0 eV. For light polarised along c, the ε₂ of the transitions between bands is already over 1 at 0.3 eV, the lowest energy that is looked at, so no onset is given. A clear window, in which it stays under 1 just above the plasmon, is looked for only where the plasmon lies under 5 eV.", "At 633 nm, by axis, ε is −0.62 + 15i across c and −6.7 + 26i along c. Depending on the polarisation, it reflects 49% across c and 63% along c, a contrast of 14 points.", "The absorption of a small sphere of it in water has no strong, clear peak between 0.5 and 5 eV, but rises to 57 μm² per μm³ by 5 eV. The sphere's plasmon needs ε₁ near −3.5 and a small ε₂.", "From 2.04 eV to 3.64 eV, ε₁ is negative for one polarisation and positive for another, and that is the widest of several such stretches. But to count as hyperbolic it has to be larger in size than ε₂ in both, and no such range is 0.05 eV wide. Within that stretch it comes nearest at 2.64 eV, where ε is 4.8 + 12i across c and −9.3 + 9.9i along c."]}, "run_times": {"this_property": ["r²SCAN single point with independent-particle optics (12 atoms, 384 k-points, 205 bands, k·p interpolation between the k-points): 2.3 min on 4 vCPUs (AMD EPYC)."]}}